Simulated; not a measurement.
{"formula": "CdZnTe2", "space_group": "P-4m2", "property": "spin–orbit splittings at the band edges", "method": {"name": "r²SCAN with spin–orbit coupling", "program": "dft", "known_error": "In our tests on 11 semiconductors with no atom heavier than tellurium, r²SCAN's split-off energies were typically 5% under the measured ones (in Carrier and Wei, arXiv:cond-mat/0403409), while its gaps are usually too narrow, and its spin splittings have had only one test against measurement (Sakano et al., arXiv:1205.3005)."}, "notes": ["The bands, and so the gap, were made self-consistent with spin–orbit coupling, with no atom moved.", "The remaining notes are on the crystal's structure and ground state.", "The gap in r²SCAN+rVV10 is typically 20 to 30% too narrow, by our tests.", "With spin–orbit coupling a gap in r²SCAN+rVV10 is usually too narrow, so it needn't be nearer the real one than the gap without."], "structure": {"cell": {"a": 4.436, "c": 6.346}, "sites": [["Cd", "1a", 0, 0, 0], ["Zn", "1c", 0.5, 0.5, 0.5], ["Te", "2g", 0, 0.5, 0.2705]], "relaxed_in": "r²SCAN+rVV10", "starting_structure": "a calculated one from the Open Quantum Materials Database"}, "values": {"r²SCAN_gap_without_the_coupling_eV": 1.41, "r²SCAN_gap_with_the_coupling_eV": 1.15, "valence_top_at": "Γ", "conduction_bottom_at": "Γ", "valence_split_off_energy_eV": 0.84, "valence_spin_splitting_meV": 0, "valence_spin_splitting_coefficient_α_eV_Å": "under 0.05", "conduction_spin_splitting_meV": 0, "conduction_spin_splitting_coefficient_α_eV_Å": "under 0.05"}, "ground_state": {"method": "r²SCAN+rVV10", "program": "dft", "energy_above_hull_meV_per_atom": 12, "magnetic_order": "none"}, "notes_on_the_results": {"notes": ["Without the coupling, the valence edge at Γ has three levels within 126 meV. With it, the second pair of levels there lies 81 meV lower than the first, and the third 892 meV lower. That fits one threefold level which the crystal field has split, with a split-off energy of 845 meV, though the levels' orbitals weren't examined.", "Without the coupling, the conduction edge isn't a threefold level that lies clear of the other bands, so it gets no split-off energy.", "Spins at the valence edge: the band's two branches lie within 1 meV of each other. Near Γ they have no splitting that is linear in k, or one with a coefficient under 0.05 eV Å.", "Spins at the conduction edge: the band's two branches lie within 1 meV of each other. Near Γ they have no splitting that is linear in k, or one with a coefficient under 0.05 eV Å.", "The remaining notes are on the crystal's structure and ground state.", "Another structure of this formula, one from the Materials Project in space group I-42d, lies 8 meV per atom below the crystal."]}, "run_times": {"this_property": ["r²SCAN single point, 2 runs (4 atoms): 6 s (72 k-points) and 8 s (294 k-points) on 4 vCPUs (AMD EPYC).", "r²SCAN single point with band energies, 2 runs (4 atoms, 72 k-points): 5 s (bands at 13 k-points) and 8 s (bands at 66 k-points) on 4 vCPUs (AMD EPYC).", "r²SCAN+SOC single point with band energies (4 atoms, 72 k-points, with a search for the band edges over many further k-points): 13 s on 16 vCPUs (Intel Xeon).", "Together these used 5.3 vCPU-minutes."]}}